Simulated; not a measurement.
{"step": "cyclo[CH(Si)CHCHCHCH]* → (Cp)* + Si*", "abbreviations": {"Cp": "cyclopentadienyl, C5H5"}, "face": "ZrSi₂(021)", "about": "Part of a network of reactions for the thermal atomic layer deposition of ZrSi2 on itself. The slab was cut from the crystal at rev-vdW-DF2's lattice (a = 3.698, b = 14.789, c = 3.674 Å), and is 8.9 Å thick, with its lowest 56% of atoms held and Si outermost. In rev-vdW-DF2 it had the lowest surface energy, by only 2.8%, of 36 endings of 9 low-index faces that aren't polar, each in its smallest cell, at chemical potentials midway between those of the film's equilibria with its two neighbouring solids. In rev-vdW-DF2's tests of this slab with Cl, CO and an adatom, a finer k-mesh than the energies' moved an energy of adsorption by up to 0.02 eV (1.3%), a wider cell (where the site was the same) by 0.03 eV (2.3%), and more held layers by 0.10 eV (7.1%), where the percentages are of those energies' mean size. By rev-vdW-DF2's static energies this ending would take up more Si even at the film's Si-poor limit, so a lone fragment here binds to a face that would probably be partly covered.", "method": "Plane-wave PAW DFT in our DFT code. rev-vdW-DF2 made the structures and vibrations, from starts that learned potentials proposed, and r²SCAN+rVV10, optB88-vdW and RPBE are single points on those structures. optB88-vdW is close kin to rev-vdW-DF2, so their agreement shows little, and RPBE has no dispersion, so it binds large fragments too weakly. A star marks what is adsorbed. Each fragment is alone in its cell on a clean face, where a film that grows is crowded and rough. Energies are electronic, with no zero-point energy unless they say so. The slab is Zr18Si36, with its lowest 30 atoms held, in a cell of 0.92 nm² by 27.5 Å, with a dipole correction. Its k-mesh is 2×2 shifted for structures and 3×3 for energies, which are extrapolated from a Gaussian smearing of 0.2 eV. Each energy had a search for lower electronic states. rev-vdW-DF2's also tested for a magnet, and the other methods have spin only where it found one. Wavenumbers are with the slab held still, so by the reduced mass the stretch of a bond to one of its atoms is too low, by up to about half where that atom is much the lighter. Reactants and products are each at their lowest found, and apart, from runs that aren't among those timed here. Atoms count as bonded within 1.22 times the sum of their covalent radii plus 0.1 Å, and hollows of different stacking aren't told apart.", "search": "The learned potential PET-MAD began 18 scans and 40 guesses with the bonds half made, and refined the lowest, which it also tried at 24 other places. Another learned potential climbed from 32 copies of the lowest tops. DFT tried 1 of the lowest paths, and a lower one may exist. Moves between sites and conformers are taken to be faster than the step. One calculator jumped between all these structures, which is the likely cause of any warning on its trajectory's energy.", "known_errors": ["Against 15 barriers of small molecules on Ru, Rh, Ir and NiAl, derived from measurements (three are those of functionals that match molecular beams, one of them RPBE), the mean absolute error was 0.41 eV (46% of the mean size) in rev-vdW-DF2, 0.50 (55%) in r²SCAN+rVV10, 0.35 (39%) in optB88-vdW and 0.16 (18%) in RPBE. On average rev-vdW-DF2 put the 7 from the gas 0.56 eV (77%) too low, the 5 splittings on the surface 0.29 eV (31%) too low and the 3 recombinations 0.28 eV (22%) too high. In rev-vdW-DF2, 29 differences between them of over 0.2 eV (0.87 on average) were 58% off, and 86% had the right sign. So rev-vdW-DF2 missed our pass mark (0.2 eV and 25%, with differences under 50% off and 85% right in sign). RPBE met it. Trends between faces are barely tested. No measured case had a halogen, a precursor or a large ligand, or was on Mo or a silicide.", "A random 162 steps were searched again on PET-MAD alone, about three times as hard and from another seed. In rev-vdW-DF2 its top was over 0.1 eV lower (about 14% of a typical barrier) in 24, and that much higher in 11. Only 10 of the lower ones were converged saddles that lead to the products, and those were at most 0.5 eV lower.", "As a test of the program alone, VASP made r²SCAN+rVV10 single points on the same structures for 1099 steps of smaller fragments without spin. Its barriers differed from our DFT code's by a mean 0.004 eV (0.6% of their mean size), and by at most 0.03."], "outcome": "The top is a saddle that was converged on DFT's forces, with a negative curvature along its mode. DFT relaxations from its two sides gave the structures before and after it. Those could stop at 0.05 eV/Å, so either may be a shelf and no true minimum.", "top_above_the_reactants_eV": {"rev-vdW-DF2": 0.29, "r²SCAN+rVV10": 0.34, "optB88-vdW": 0.33, "RPBE": 0.49, "range": "0.20 eV, 55% of their mean size (0.05 eV without RPBE)"}, "reaction_energy_eV": {"rev-vdW-DF2": -0.18, "r²SCAN+rVV10": -0.22, "optB88-vdW": -0.22, "RPBE": 0.11, "range": "0.33 eV, 181% of their mean size (0.04 eV without RPBE)", "signs": "differ, but only by RPBE's"}, "rates": {"about": "By transition-state theory, at kT/h over the highest in free energy of the top and the two sides, with no tunnelling, diffusion or count of equivalent paths. Where two fragments meet, a constant is per site, and is to be multiplied by both coverages. The adsorbate's atoms vibrate harmonically on a rigid slab, with imaginary modes and those under 50 cm⁻¹ raised to that, which understates the entropy of what is loosely bound.", "°C": [200, 300, 400], "forward": {"rev-vdW-DF2_zero_point_change_to_the_top_eV": -0.01, "rev-vdW-DF2_prefactor_over_the_top_at_300_°C_per_s": "1.1e+12", "log10_rate_constant_per_s": {"rev-vdW-DF2": [9.1, 9.7, 10.0], "r²SCAN+rVV10": [8.6, 9.2, 9.6], "optB88-vdW": [8.7, 9.3, 9.7], "RPBE": [7.0, 7.9, 8.5], "range": [2.1, 1.8, 1.5], "range_without_RPBE": [0.5, 0.5, 0.4]}}, "backward": {"rev-vdW-DF2_zero_point_change_to_the_top_eV": -0.01, "rev-vdW-DF2_prefactor_over_the_top_at_300_°C_per_s": "2.5e+12", "log10_rate_constant_per_s": {"rev-vdW-DF2": [7.5, 8.4, 9.0], "r²SCAN+rVV10": [6.5, 7.5, 8.3], "optB88-vdW": [6.7, 7.7, 8.4], "RPBE": [8.5, 9.2, 9.7], "range": [2.0, 1.7, 1.4], "range_without_RPBE": [1.0, 0.9, 0.7]}}}, "in_rev-vdW-DF2": {"apart": {"cyclo[CH(Si)CHCHCHCH]*": "Si to 3 Si and 2 Zr", "(Cp)*": "C to 1 Si; C to 1 Zr", "Si*": "Si to 2 Si and 2 Zr"}, "along_the_path": {"before": {"eV_against_the_top_on_the_structures_mesh": -0.3, "parting_Si1–C2_Å": 2.0, "bonded": "Si to 3 Si and 2 Zr"}, "top": {"eV_against_the_top_on_the_structures_mesh": 0.0, "parting_Si1–C2_Å": 2.44, "bonded": "Si to 3 Si and 3 Zr; C to 1 Si"}, "after": {"eV_against_the_top_on_the_structures_mesh": -0.02, "parting_Si1–C2_Å": 2.77, "bonded": "Si to 3 Si and 3 Zr; C to 1 Si"}}, "at_the_top": {"bonds_to_the_slab_Å": {"Si1–Si(s)": [2.33, 2.37, 2.48], "Si1–Zr(s)": [2.85, 2.9, 3.29], "C6–Si(s)": [2.24]}, "own_bonds_Å": {"C2–C4": 1.41, "C4–C6": 1.43, "C6–C8": 1.46, "C2–C10": 1.45, "C8–C10": 1.38}, "bader_charge_e": -0.51, "bader_charges_e": {"Si1": -0.12, "C2": -0.15, "C4": -0.06, "C6": -0.27, "C8": -0.09, "C10": -0.08}, "work_function_eV": {"clean": 4.95, "with_it": 4.27}, "d_band_centre_of_the_bonded_atoms_when_clean_eV": 1.3, "largest_move_of_a_slab_atom_Å": 0.32, "wavenumbers_cm-1": "26 62 91 132 151 189 219 254 355 542 555 733 769 791 814 821 868 876 962 992 1036 1046 1094 1236 1314 1353 1390 1454 3090 3106 3126 3129 3141", "structure_Å": "Si1 0.00 0.00 0.30; C2 0.23 0.69 2.64; H3 -0.48 0.00 3.08; C4 1.61 0.45 2.47; H5 2.12 -0.50 2.63; C6 2.20 1.63 1.92; H7 3.27 1.85 1.97; C8 1.17 2.66 1.94; H9 1.33 3.71 1.68; C10 -0.02 2.09 2.35; H11 -0.98 2.59 2.44; Si(s) 0.06 -0.08 -2.17; Zr(s) 2.40 -1.59 -1.29; Zr(s) -2.50 -0.51 -1.08; Zr(s) -0.44 2.49 -1.00; Si(s) -0.25 -2.20 -0.44; Si(s) 2.02 1.11 -0.25"}}, "doubts": ["Some of these results are doubtful; see the notes after them."], "notes_on_the_results": {"doubts": ["On a rigid slab the saddle has no imaginary mode, so its lowest one is left out of the rates."]}, "run_times": ["a search for a fragment's poses with the learned potential PET-MAD (65 atoms): 622 s on 16 vCPUs (Intel Xeon).", "a search for a step's saddles with the learned potential PET-MAD (65 atoms): 1,445 s on 16 vCPUs (Intel Xeon).", "rev-vdW-DF2 search for a saddle and its ends in our DFT code, with the learned potential PET-MAD choosing the steps (65 atoms): 321 s on 16 vCPUs (Intel Xeon).", "rev-vdW-DF2 relaxation of a slab in our DFT code (54 atoms): 18 s on 16 vCPUs (AMD EPYC).", "rev-vdW-DF2 single point on a slab in our DFT code, with a search for lower electronic states, 3 runs (54 to 65 atoms): 10 to 330 s each on 16 vCPUs (AMD EPYC, Intel Xeon).", "r²SCAN+rVV10 single point on a slab in our DFT code, with a search for lower electronic states, 2 runs (54 to 65 atoms): 151 to 227 s each on 16 vCPUs (Intel Xeon).", "optB88-vdW single point on a slab in our DFT code, with a search for lower electronic states, 2 runs (54 to 65 atoms): 31 to 75 s each on 16 vCPUs (Intel Xeon).", "RPBE single point on a slab in our DFT code, with a search for lower electronic states, 2 runs (54 to 65 atoms): 42 to 87 s each on 16 vCPUs (Intel Xeon).", "searches for saddles and their ends with a learned potential, and not DFT (65 atoms): 28 s on one shared H100.", "rev-vdW-DF2 force constants of an adsorbate by finite differences in our DFT code, 2 runs (65 atoms): 432 to 471 s each on 16 vCPUs (AMD EPYC, Intel Xeon)."]}